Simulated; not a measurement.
{"formula": "MgTiCu2", "space_group": "Fm-3m", "property": "plasma frequency and Fermi velocity", "method": {"name": "r²SCAN", "program": "The DFT code and BoltzTraP2 26.3.1", "known_error": "In our tests on 28 metals, its plasma frequencies missed the measured ones by 13% in the median and were mostly too high, most of all in the magnets Fe and FeSn, at 1.7 and 2.6 times the measured."}, "notes": ["BoltzTraP2 interpolated the bands from 120 irreducible k-points. The sums over the Fermi surface are at 300 K, without spin–orbit coupling. The plasma frequency is Drude's, unscreened. All electrons are taken to have one mean free path λ, which isn't calculated. Correlations that make electrons heavier are left out."], "values": {"plasma_frequency_eV": 4.32, "rms_fermi_velocity_1e5_m_per_s": 4.53, "resistivity_times_mean_free_path_1e-16_ohm_m2": 12.7}, "structure": {"cell": {"a": 6.126}, "sites": [["Mg", "4a", 0, 0, 0], ["Ti", "4b", 0.5, 0.5, 0.5], ["Cu", "8c", 0.25, 0.25, 0.25]], "relaxed_in": "r²SCAN", "starting_structure": "a calculated one from the Alexandria database"}, "ground_state": {"method": "r²SCAN", "program": "dft", "energy_above_hull_meV_per_atom": 45, "magnetic_order": "none"}, "notes_on_the_results": {"notes": ["On their own k-mesh, these sums have 0.50 states per eV and atom at the Fermi level."]}, "run_times": {"this_property": ["r²SCAN single point with band energies, 3 runs (4 atoms, 9×9×9 k-mesh): from 6 s (bands at 56 k-points) to 6 s (bands at 320 k-points) on 4 vCPUs, summing to 18 s.", "BoltzTraP2, band interpolation and Boltzmann transport, 2 runs (4 atoms, 3 bands): 8 s (56 irreducible k-points) and 8 s (120 irreducible k-points) on 4 vCPUs (AMD EPYC).", "Together these used 2.3 vCPU-minutes."]}}